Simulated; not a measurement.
{"formula": "MgZn2WO6", "space_group": "R3", "property": "effective masses", "method": {"name": "r²SCAN without spin–orbit coupling or phonons, as the bare bands' conductivity masses, averaged over each edge's carriers at 300 K", "program": "The DFT code and BoltzTraP2 26.3.1", "known_error": "In our tests against HSE06 with spin–orbit coupling, r²SCAN's mean masses were 8% off for the electrons of 12 semiconductors and 13% off for the holes of nine, which were mostly too light."}, "notes": ["A carrier's mass is the harmonic mean over directions.", "The distance to the next band is the least at one k-point, among the states within 0.1 eV of the edge.", "Spin–orbit coupling on its heavy atoms can change the masses markedly.", "Coordinates of k are in the reciprocal axes of the conventional cell.", "The remaining notes are on the crystal's structure and ground state.", "In a wide-gap oxide of Ti, V, Nb, Ta, Mo or W, the gap in r²SCAN is typically 0 to 15% below the measured edge of absorption, by our tests."], "structure": {"cell": {"a": 5.166, "c": 13.817}, "sites": [["Mg", "3a", 0, 0, 0], ["Zn", "3a", 0, 0, 0.2451], ["Zn", "3a", 0, 0, 0.709], ["W", "3a", 0, 0, 0.4974], ["O", "9b", 0.0178, 0.7167, 0.5931], ["O", "9b", 0.0376, 0.3449, 0.0958]], "relaxed_in": "r²SCAN", "starting_structure": "a calculated one from the Alexandria database"}, "values": {"electron_mass_mₑ": 1.8, "electron_masses_by_direction_mₑ": {"in the ab plane": 1.3, "along c": 4.7}, "electron_density_of_states_mass_mₑ": 4.3, "effective_density_of_conduction_states_at_300_K_per_cm3": 2.3e+20, "conduction_bottom_at": "zone-boundary point k = (0.5, 0, 0.5)", "distance_to_the_next_conduction_band_eV": 0.31, "hole_mass_mₑ": 2.5, "hole_masses_by_direction_mₑ": {"in the ab plane": 1.9, "along c": 5.7}, "hole_density_of_states_mass_mₑ": 4.1, "effective_density_of_valence_states_at_300_K_per_cm3": 2.1e+20, "valence_top_at": "near k = (0, 0, 0.57)", "distance_to_the_next_valence_band_eV": 0.0}, "ground_state": {"method": "r²SCAN", "program": "dft", "energy_above_hull_meV_per_atom": 65, "magnetic_order": "none"}, "run_times": {"this_property": ["r²SCAN single point with band energies, 2 runs (10 atoms, 98 k-points): 6 s (bands at 1 k-point) and 12 s (bands at 78 k-points) on 4 vCPUs (AMD EPYC).", "r²SCAN single point with band energies, 4 runs (10 atoms, 98 k-points): from 7 s (bands at 300 k-points) to 11 s (bands at 320 k-points) on 16 vCPUs (AMD EPYC), summing to 36 s.", "BoltzTraP2, band interpolation and Boltzmann transport (10 atoms, 4 bands, 598 irreducible k-points): 10 s on 4 vCPUs (Intel Xeon).", "Together these used 11 vCPU-minutes."]}}